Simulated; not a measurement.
{"formula": "SrAsF5", "space_group": "Pbcm", "property": "lattice thermal conductivity", "of": {"temperature_K": 600}, "method": {"name": "the phonons' Boltzmann equation with three-phonon, four-phonon and isotope scattering, and wave-like tunnelling between branches, on forces from r²SCAN", "program": "The DFT code, phono3py 4.13 and FourPhonon 1.3, with our own scripts for the force constants", "known_error": "In our tests near 300 K, some in PBEsol, crystals that were too anharmonic for this method or had imaginary modes came out at 0.3 to 4 times the measured value."}, "notes": ["The crystal is taken as perfectly ordered, and any mixing of its elements on one kind of site, as in a solid solution, would usually lower the conductivity, and greatly if their masses differ widely.", "An element's sites are numbered in the order in which the structure lists them.", "Wavevectors q are in the reciprocal axes of the conventional cell.", "The remaining notes are on the crystal's structure and ground state.", "The gap of a halide in r²SCAN is typically 25 to 35% too narrow, by our tests."], "caution": "Some of these results are doubtful; see the notes after them.", "structure": {"cell": {"a": 4.407, "b": 8.725, "c": 10.788}, "sites": [["Sr", "4c", -0.0096, 0.25, 0], ["As", "4d", 0.3697, 0.5653, 0.25], ["F", "4d", 0.089, 0.7144, 0.25], ["F", "8e", 0.0982, 0.0108, 0.6176], ["F", "8e", 0.5257, 0.6968, 0.1153]], "relaxed_in": "r²SCAN", "starting_structure": "a guess, made by putting other elements into another crystal's structure, and relaxing or resizing it with learned potentials"}, "values": {"conductivity_W_per_m_K": null}, "ground_state": {"method": "r²SCAN", "program": "dft", "energy_above_hull_meV_per_atom": 28, "magnetic_order": "none"}, "notes_on_the_results": {"notes": ["The conductivity isn't settled, since at 600 K the calculated widths of its phonons are on average 30.6% of their frequencies, counting none as over 100%, and we trust this perturbation theory only up to 8%. Without four-phonon scattering, whose calculated rates are unsure once they are so high, the mean width would be 18.8%. The fitted force constants give no imaginary phonon.", "The solution itself came to 0.91 W/(m K), as a mean over directions. That and the figures below may be far off, and count as no values. In our tests, crystals that were too anharmonic mostly came out at 0.4 to 0.9 times their measured conductivities, but CuI at 4 times. The force constants were fitted to the forces in 50 randomly displaced supercells, with Born charges found by perturbation theory with r²SCAN.", "By direction, the solution came to 0.73 W/(m K) along a, 0.73 along b and 1.28 along c.", "The heat capacity is 2.69 MJ/(m³ K). In displacements as large as classical thermal motion's, the cubic forces are 26% of the harmonic ones. The strongest bonds set that figure, which says little of a loosely held atom. Over all the modes, most of which carry little heat, the phonons' widths are on average 30.6% of their frequencies, and would be 18.8% without four-phonon scattering. Four-phonon collisions make 31% of the scattering of those that carry the heat.", "Half of the heat is carried by phonons below 53 cm⁻¹, and nine tenths below 337, in a spectrum that reaches 613 and whose widest gap runs from 500 to 582. Half is carried by free paths of over 0.46 nm, in modes that hold 1.9% of the heat capacity. Half is carried by phonons that are faster than 1.8 km/s, and half by those that live longer than 0.31 ps. These medians follow whichever modes still carry the heat, so more scattering can raise them.", "By frequency, in steps of 50 cm⁻¹ from zero, the shares of the heat are 49, 17, 11, 6, 2, 2, 3, 3 and 2%, with 3% above 450. By branch, counted from the lowest at each wavevector, the first 6 carry 16, 23, 8, 2, 2 and 3%, and the other 78 together 46%.", "These are the 8 modes with the largest shares of the heat on this mesh of 225 wavevectors, each with its number of equivalent wavevectors, its frequency, speed and lifetime, and their joint share: branch 2 at q = (0, 1/5, 0), ×2, 21 cm⁻¹, 2.7 km/s, 4.7 ps, 3.6%; branch 2 at q = (1/9, 0, 0), ×2, 22 cm⁻¹, 2.6 km/s, 4.3 ps, 3.5%; branch 2 at q = (0, 1/5, 1/5), ×4, 21 cm⁻¹, 2.3 km/s, 3.5 ps, 3.2%; branch 2 at q = (1/9, 1/5, 0), ×4, 30 cm⁻¹, 2.5 km/s, 2.5 ps, 3.1%; branch 1 at q = (0, 0, 1/5), ×2, 16 cm⁻¹, 2.6 km/s, 5.4 ps, 2.9%; branch 2 at q = (0, 0, 1/5), ×2, 17 cm⁻¹, 2.7 km/s, 5.1 ps, 2.9%; branch 1 at q = (0, 1/5, 0), ×2, 13 cm⁻¹, 1.7 km/s, 6.5 ps, 2.0%; branch 1 at q = (1/9, 0, 1/5), ×4, 22 cm⁻¹, 2.3 km/s, 2.0 ps, 1.9%. The modes nearest Γ also stand for the longer waves that the mesh misses, so their shares, and those of the lowest frequencies, depend on the mesh. The four-phonon rates are sampled at random, so the lifetime and share of a mode that is scattered mostly that way can be far off.", "It would be 10% higher without four-phonon scattering, the same with one isotope of each element, and the same by relaxation times. Tunnelling between modes gives 83% of it, or 0.76 W/(m K), which is left out of the shares of the heat above. Our own correction for the longest sound waves, which phono3py's mesh samples poorly, gives 2% of the conductivity. In grains of 100 nm, whose walls scatter every phonon, it is 0.91 W/(m K), or 100% as much. That includes 0.76 W/(m K) of tunnelling, which was calculated again with the walls' scattering added to the modes' widths. Of the heat in those grains, tunnelling aside, half is carried below 58 cm⁻¹ and nine tenths below 343, and the lowest three branches carry 45%. With tunnelling, the conductivity within such a grain is 0.72 W/(m K) along a, 0.73 along b and 1.27 along c. Tunnelling isn't calculated again for the mean values without four-phonon scattering and with one isotope of each element, but is held at 0.76 W/(m K).", "By the fitted force constants, the lowest optical mode at Γ is 43 cm⁻¹, with 43% of its kinetic energy on F (29% on F3 and 11% on F1), 33% on Sr and 24% on As; and the lowest mode of the waves that double the cell, at q = (1/2, 0, 0), is 16 cm⁻¹, with 69% of its kinetic energy on F (37% on F3 and 29% on F2) and 29% on As. Under 40 cm⁻¹ the fit can be off by tens of cm⁻¹, and can hide a weak instability. A mode can be low because its atoms are heavy, so these shares needn't show which atom is held most loosely.", "At 600 K its phonons are strongly damped. Heat then also shifts their frequencies, which is left out, and can change the value by a third or more.", "A separate calculation of its harmonic spectrum, by frozen waves, found no imaginary mode at its own wavevectors."]}, "run_times": {"this_property": ["Drawing of randomly displaced supercells: 2 s on 4 vCPUs (Intel Xeon).", "r²SCAN single point, 50 runs: from 8 s (140 atoms, 1 k-point) to 28 s (140 atoms, 4 k-points) on 16 vCPUs (AMD EPYC), summing to 14 min.", "r²SCAN single point, 4 runs (84 atoms, 2 k-points): 20 to 22 s each on 4 vCPUs (AMD EPYC), summing to 82 s.", "r²SCAN DFPT permittivity and Born charges with their ground state (28 atoms, 45 k-points, further k-points of its own for the field's response): 24 s on 16 vCPUs (AMD EPYC).", "phono3py and FourPhonon, phonon Boltzmann transport with three-phonon scattering and randomly sampled four-phonon processes, after a fit of force constants to given forces (28 atoms, 225 three-phonon q-points): 6.5 min on 16 vCPUs (AMD EPYC).", "Together these used 5.5 vCPU-hours."]}}